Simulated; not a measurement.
{"formula": "Sc2HfN3", "space_group": "P-3m1", "property": "orbital make-up of the electronic states", "method": {"name": "r²SCAN, with Löwdin's projections of the states", "program": "our DFT code", "known_error": "In our tests on 61 crystals, our DFT code and VASP agreed within 0.05 eV on a centre and 1 point on a share nine times in ten, but another choice of orbitals often changes a share by 10 to 60% of itself, and typically moves a centre by 0.1 eV, or by 0.3 for an early metal's d and 0.7 for a metal's p."}, "notes": ["Our DFT code projects the states on free atoms' orbitals, made orthogonal by Löwdin's method, and our own script averages over energy, so counts and shares are approximate.", "A shell's centre is the mean energy of the middle 80% of its filled states, over all its element's atoms, and its marks are the means around their 10% and 90% points. Its count includes its share of the bonds, so a formally empty shell has one too.", "What a shell has below the lowest energy that is counted, as in the 2s bands of N, O and F, is left out, so its count can be short.", "Energies are from the Fermi level, and states are counted down to −12 eV. A shell may have gaps between its marks, so its centre is a mean and needn't be a level. Weight in a distant band can pull a mark far out, and the centre too.", "Densities of states are of both spins, and are converged to about 5%, except beside narrow peaks and in dips. Those at the Fermi level are averaged over about 0.1 eV, so beside a steep edge they take in its tail.", "The rest of the states lies in shells that aren't named, such as most elements' outer s, or in no orbital, as between the atoms. Most metals' empty p shells aren't projected on, so their neighbours' counts and shares take in part of that weight.", "The d shell of Sc is wide enough to take in part of the neighbours' states, so its weight in the filled states and at the Fermi level can be too high.", "These states are calculated without spin–orbit coupling, which would split Hf 5d."], "values": {"filled_shells": {"Sc 3d": {"electrons_per_atom": 1.5, "centre_eV": -4.07, "lower_mark_eV": -6.0, "upper_mark_eV": -1.1}, "Hf 5d": {"electrons_per_atom": 2.2, "centre_eV": -4.9, "lower_mark_eV": -6.8, "upper_mark_eV": -1.1}, "N 2p": {"electrons_per_atom": 4.2, "centre_eV": -4.64, "lower_mark_eV": -6.3, "upper_mark_eV": -3.3}}, "states_at_the_fermi_level_per_eV_per_atom": 0.17, "mean_states_per_eV_per_atom_in_ranges_from_the_fermi_level": {"−1.5 to 0 eV": 0.1, "−0.3 to 0 eV": 0.15, "0 to 0.3 eV": 0.2, "0 to 1.5 eV": 0.28}, "shares_at_the_fermi_level_percent": {"Sc 3d": 47, "Hf 5d": 32, "N 2p": 17, "the rest": 3}, "states_at_the_fermi_level_per_eV_per_atom_of_its_element": {"Sc 3d": 0.25, "Hf 5d": 0.34, "N 2p": 0.061}}, "structure": {"cell": {"a": 3.185, "c": 7.808}, "sites": [["Sc", "2d", "1/3", "2/3", 0.3373], ["Hf", "1a", 0, 0, 0], ["N", "1b", 0, 0, 0.5], ["N", "2d", "1/3", "2/3", 0.8372]], "relaxed_in": "r²SCAN", "starting_structure": "a calculated one from the Open Quantum Materials Database"}, "ground_state": {"method": "r²SCAN", "program": "our DFT code", "energy_above_hull_meV_per_atom": 13, "magnetic_order": "none"}, "notes_on_the_results": {"notes": ["Within 1.5 eV of the Fermi level the density of states, per eV and atom and averaged over about 0.1 eV, is highest (0.39) at the upper end of that range. Within 1.5 eV of the Fermi level it is lowest (0.040) at the lower end of that range."]}, "run_times": {"this_property": ["Our DFT code, r²SCAN single point with density of states (6 atoms, 845 k-points, 5,184-point k-mesh for the density of states): 9 s on 16 vCPUs (AMD EPYC)."]}}